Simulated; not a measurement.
{"formula": "Sr2MgSb2", "space_group": "Cmc2_1", "property": "point defect", "of": {"defect": "Mg on Sr's site", "site": ["Sr", "4a", 0, 0.0293, 0]}, "method": {"name": "r²SCAN+rVV10 supercell at one k-point, searched from several starting structures in PBEsol, corrected for its size, and set against HSE06's band edges", "program": "VASP 6.6.1, with our DFT code for the band edges and the permittivity, and pydefect 0.10.1 for the correction"}, "notes": ["Charges from +2 to −2 were calculated, in a supercell of 50 atoms whose images lie 12.2 Å apart. There, at one mean-value k-point, away from Γ, VASP relaxed 18 defect structures with PBEsol, and then, with r²SCAN+rVV10, the best at each charge that the defect held. A relaxation stops, often at its first step in the second functional, once it is predicted to gain under 4 meV more in the first or 8 meV in the second, and that gain is counted. One that runs out of steps may have up to 50 meV left. The size correction (after Kumagai and Oba) uses a static permittivity of 13.9 to 14.4 by axis. Of two sites it is on the one that is lowest at a charge of 0, by 0.44 eV in PBEsol. Its other charges were started only there, and on another site its levels may differ.", "The remaining notes are on the crystal's structure and ground state.", "Without spin–orbit coupling, a narrow gap in r²SCAN+rVV10 of a compound of Sb, Te, Hg or Tl can be too wide as well as too narrow.", "With spin–orbit coupling a gap in r²SCAN+rVV10 is usually too narrow, so it needn't be nearer the real one than the gap without."], "caution": "Some of these results are doubtful; see the notes after them.", "structure": {"cell": {"a": 4.766, "b": 17.834, "c": 7.938}, "sites": [["Sr", "4a", 0, 0.0293, 0], ["Sr", "4a", 0, 0.2027, 0.3264], ["Mg", "4a", 0, 0.4051, 0.1545], ["Sb", "4a", 0, 0.1713, 0.7423], ["Sb", "4a", 0, 0.4364, 0.7891]], "relaxed_in": "r²SCAN+rVV10", "starting_structure": "a calculated one, made by putting other elements into a structure from the Materials Project or the Crystallography Open Database and relaxing it with the learned potential PET-OMat"}, "values": {"host_band_gap_eV": 1.36, "stable_charges": [0], "transition_levels": [], "formation_energy_with_fermi_level_at_valence_band_top_eV": {"0": 0.85, "-1": 2.6}, "formation_energy_with_fermi_level_in_mid_gap_eV": 0.85, "growth_for_these_energies": {"favours_the_defect": "most", "chemical_potentials_from_elements_at_0_K_eV": {"Mg": 0.0, "Sr": -0.96}, "in_equilibrium_with": ["solid SrMg₂Sb₂ from the Materials Project"]}, "opposite_growth": {"chemical_potentials_from_elements_at_0_K_eV": {"Mg": 0.0, "Sr": -0.67}, "in_equilibrium_with": ["solid Sr₃Sb₂ (structure by analogy)"], "adds_to_formation_energy_eV": 0.29}}, "ground_state": {"method": "r²SCAN+rVV10", "program": "our DFT code", "energy_above_hull_meV_per_atom": 0, "magnetic_order": "none"}, "notes_on_the_results": {"notes": ["Aligned by the mean electrostatic potential, HSE06's valence-band top lies 0.17 eV below r²SCAN+rVV10's, and its conduction-band bottom 0.05 eV above r²SCAN+rVV10's, whose gap is 1.15 eV with the supercell's settings. These values leave out spin–orbit coupling, which narrows the ground state's gap by 0.16 eV. Unless it is said below, a deep level stays put while those edges move, so its depth changes by that edge's shift.", "The defect is neutral at every Fermi level, with no level in the gap. No negative state was found to be stable in the gap (though the crossing (0/−1) lies only 0.39 eV inside the conduction band).", "At a charge of 0, it has 5 Sb at 2.93 to 3.38 Å and 4 Mg at 3.46 to 3.65 Å, where Sr had 5 Sb at 3.26 to 3.36 Å and 4 Mg at 3.48 to 3.82 Å.", "With the Fermi level at the valence-band top, the formation energy is 1.95 eV at a charge of +2 and 4.69 eV at −2. By these runs those charges are never stable, and in a larger cell the defect may not keep them.", "At a charge of −1, where it isn't stable, the last carriers may be the band's own, which only so small a cell holds near the defect. An electron that might trap itself beside it wasn't sought. Only the nearest neighbours are listed, so longer bonds may be left out."], "on_the_method": {"known_error": "This sort of defect wasn't checked systematically, but donors' levels deeper than 0.1 eV were 0.4 eV from measured ones on average, and anion vacancies' 0.6 eV; formation energies were 0.5 eV off for Schottky and Frenkel pairs, nearly all in halides, and a like calculation of neutral oxygen vacancies was 0.8 eV off."}}, "run_times": {"this_property": ["Our DFT code, r²SCAN single point, 2 runs (10 atoms): 13 s (36 k-points) and 25 s (144 k-points) on 4 vCPUs (AMD EPYC).", "Our DFT code, r²SCAN single point with band energies, 3 runs (10 atoms, 36 k-points): from 17 s (bands at 11 k-points) to 43 s (bands at 62 k-points) on 4 vCPUs (AMD EPYC), summing to 80 s.", "Our DFT code, HSE06 single point with band energies (10 atoms, 48 k-points, bands at 2 k-points): 97 s on 16 vCPUs (Intel Xeon).", "Our DFT code, r²SCAN single point with band energies (10 atoms, 72 k-points, bands at 4 k-points): 14 s on 4 vCPUs (Intel Xeon).", "Our DFT code, r²SCAN DFPT Γ-point phonons, permittivity and Born charges with their ground state (10 atoms, 80 k-points, 270-point k-mesh for the density and further k-points of its own for the field's response): 3.3 min on 16 vCPUs (Intel Xeon).", "pydefect, finite-size charge corrections, 16 runs: 2 to 4 s each on 4 vCPUs (Intel Xeon), summing to 53 s.", "Its runs, timed or not, include those on the perfect crystal, and any on an element, but not those behind its hull of competing phases."]}}